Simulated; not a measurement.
{"material": "amorphous Si₂₄As₂₂Te₅₄", "family": "selector and phase-change alloys", "design": {"base": "Te", "second": "Si", "second_percent": 24, "third": "As", "third_percent": 22, "fourth": null, "fourth_percent": 0}, "nominal_atomic_percent": {"As": 22.0, "Si": 24.0, "Te": 54.0}, "method": "One cell of this glass, which learned potentials quenched from the melt and DFT then relaxed. One cell's values scatter about the glass's. The melts were cooled under a load, which was chosen to bring six trial glasses near their measured densities. So fast a quench leaves more disorder than a real glass has, and the composition may really crystallise or unmix. VASP then calculated the cells in r²SCAN+rVV10 at one k-point, without spin. A cell counts as relaxed if no force is over 0.15 eV/Å. A learned potential proposes how the ions follow a strain or a field, and directions in which it slides are pinned. That can leave one cell's modulus a fifth too high. The moduli are Voigt's averages, an upper bound. Neighbours are counted within 0.4 Å of the sum of their covalent radii but not across four-membered rings, and their means are over the atoms. The mean bond length averages each kind of bond's median. The formation energy is from the elements' crystals and molecules, whose runs had their own cutoff and k-meshes, with no correction. The electrons' responses are plain r²SCAN's. The spectrum is of independent electrons on a finer mesh, with the empty bands raised by HSE06's shift. Tauc's line is fitted where α is 100,000 to 400,000 per cm. The index is at 1550 nm, from that spectrum alone. The index leaves out the defects' absorption, below the Tauc gap or under 0.25 eV in r²SCAN. A nearly gapless cell's index can be a fifth from the others'.", "check_against_measurements": {"summary": "Against measurements on chalcogenide films and glasses, this method's mean error, and its root-mean-square error in a change, were: density 3% low and 4% (32 cases, and 1 with no value); Young's modulus 14% low and 20% (32 cases); index 7% high and 11% (18 cases); dielectric constant κ 4% high and 24% (8 cases, and 2 with no value); Tauc gap 22% low and 29% (27 cases). Over amorphous materials of all sorts, they were 1% high and 2% for 50 bond lengths, and 1% high and 13% for 53 coordination numbers. Between like materials the Tauc gap did no better than predicting no change. There were too few cases to judge dielectric constant κ. No formation energy or thermal conductivity was compared.", "properties": {"density": {"bar": "met", "least_change_taken_as_resolved": "10%"}, "Young's modulus": {"bar": "missed, with an error in a change of 20%, against a bar of 13% and 44% for predicting no change", "least_change_taken_as_resolved": "22%"}, "refractive index": {"bar": "missed, with an error in a change of 11%, against a bar of 3.5% and 22% for predicting no change", "least_change_taken_as_resolved": "13%"}, "mean bond length": {"bar": "missed, with an error in a change of 2.7% among films, against a bar of 2% and 22% for predicting no change", "least_change_taken_as_resolved": "4%"}, "mean coordination number": {"bar": "missed, with an error in a change of 13% (15% among films), against a bar of 10% and 69% for predicting no change", "least_change_taken_as_resolved": "17%"}}, "failed": {"Tauc gap, between like materials": "an error in a change of 29%, against a bar of 9% and 24% for predicting no change"}}, "atoms_in_the_cell": {"As": 22, "Si": 24, "Te": 54}, "density_g_per_cm3": 4.521, "youngs_modulus_gpa": 15.576, "mean_coordination": 2.72, "mean_bond_length_angstrom": 2.542, "formation_energy_ev_per_atom": 0.046, "refractive_index": 3.138, "tauc_gap_ev": 1.052, "bulk_modulus_gpa": 12.742, "shear_modulus_gpa": 6.008, "hse06_gap_between_levels_at_gamma_ev": 1.312, "failures": ["It gave no response to a field. The electrons didn't reach self-consistency."], "structure_from_the_learned_potential": {"cubic_cell_side_angstrom": 14.873, "positions_angstrom": {"As": [[9.431, 11.963, 5.36], [7.397, 5.656, 5.445], [1.745, 6.577, 10.207], [1.356, 2.832, 5.751], [9.309, 3.678, 11.367], [4.26, 3.831, 4.05], [13.987, 10.449, 8.378], [14.01, 1.271, 11.726], [1.85, 1.367, 9.06], [8.809, 10.165, 14.73], [13.564, 14.456, 13.443], [8.47, 2.449, 7.709], [14.085, 1.762, 6.428], [10.404, 7.236, 8.637], [3.743, 7.537, 4.437], [2.402, 11.046, 3.303], [0.991, 4.539, 11.407], [0.29, 3.302, 9.322], [8.045, 6.334, 9.056], [3.456, 3.389, 1.737], [1.221, 0.464, 3.46], [13.522, 13.648, 8.94]], "Si": [[0.888, 10.085, 4.901], [7.522, 2.096, 11.324], [13.489, 7.528, 10.44], [1.13, 10.839, 7.11], [1.252, 2.589, 2.306], [0.644, 0.474, 14.444], [1.211, 0.301, 11.037], [1.786, 8.241, 0.905], [6.132, 2.896, 7.943], [9.218, 4.253, 9.058], [0.27, 0.088, 7.772], [5.648, 12.55, 12.031], [10.625, 8.616, 0.446], [4.318, 10.545, 14.204], [7.875, 13.351, 12.388], [8.134, 0.005, 14.136], [9.63, 5.829, 1.668], [4.383, 9.235, 6.051], [5.297, 1.74, 4.628], [3.319, 8.968, 2.558], [12.497, 11.047, 6.599], [8.706, 3.678, 5.698], [9.208, 11.812, 1.549], [6.535, 4.463, 3.558]], "Te": [[1.809, 6.043, 14.534], [11.086, 4.301, 5.128], [10.311, 6.369, 14.199], [2.569, 1.223, 12.93], [1.808, 10.327, 14.386], [5.367, 5.121, 7.036], [8.539, 14.823, 10.414], [1.543, 12.666, 10.907], [13.37, 5.29, 11.608], [1.162, 7.551, 4.833], [13.382, 10.527, 4.28], [0.28, 4.28, 3.85], [4.297, 5.59, 13.483], [0.613, 8.608, 11.502], [6.605, 1.957, 13.654], [12.235, 0.82, 9.927], [5.431, 9.285, 1.214], [10.42, 1.056, 14.04], [4.461, 14.598, 3.47], [2.967, 9.434, 8.186], [13.834, 7.827, 7.904], [7.539, 13.689, 1.38], [7.78, 2.126, 3.788], [5.495, 10.019, 12.021], [7.074, 5.582, 1.418], [7.927, 5.921, 11.645], [5.369, 2.885, 10.307], [12.914, 9.492, 14.717], [11.615, 12.606, 1.591], [10.894, 3.778, 2.336], [4.269, 13.053, 14.077], [11.08, 0.423, 1.75], [10.287, 9.813, 6.652], [7.931, 13.173, 7.099], [1.037, 13.697, 1.427], [4.384, 11.471, 4.937], [9.716, 11.585, 12.658], [4.208, 6.668, 10.916], [1.443, 4.805, 7.507], [4.656, 13.609, 10.001], [11.896, 13.501, 6.899], [4.884, 0.97, 6.936], [13.948, 12.207, 12.237], [11.539, 4.791, 8.274], [14.311, 7.923, 1.786], [11.149, 8.271, 10.959], [1.79, 13.275, 6.642], [4.559, 1.124, 1.124], [6.041, 11.458, 8.274], [6.733, 8.958, 6.782], [10.383, 7.912, 2.878], [7.958, 10.835, 3.539], [13.59, 0.537, 4.186], [14.539, 2.652, 0.378]]}}, "structure_relaxed_by_dft": {"cubic_cell_side_angstrom": 15.013, "positions_angstrom": {"As": [[9.523, 12.208, 5.414], [7.414, 5.733, 5.482], [1.751, 6.517, 10.314], [1.361, 2.709, 5.906], [9.39, 3.792, 11.362], [4.33, 3.83, 4.1], [14.057, 10.49, 8.513], [14.191, 1.154, 11.907], [1.895, 1.316, 9.178], [8.886, 10.464, 14.826], [13.867, 14.488, 13.673], [8.531, 2.522, 7.75], [14.22, 1.61, 6.52], [10.548, 7.376, 8.599], [3.615, 7.618, 4.422], [2.243, 11.151, 3.376], [0.903, 4.493, 11.529], [0.274, 3.228, 9.442], [8.18, 6.452, 8.957], [3.562, 3.38, 1.789], [1.41, 0.428, 3.583], [13.745, 13.621, 9.065]], "Si": [[0.77, 10.173, 4.993], [7.61, 2.184, 11.369], [13.561, 7.541, 10.494], [1.039, 10.91, 7.208], [1.374, 2.513, 2.379], [0.846, 0.41, 14.605], [1.261, 0.239, 11.161], [1.725, 8.386, 0.922], [6.195, 2.973, 8.031], [9.298, 4.356, 9.051], [0.306, 15.012, 7.923], [5.85, 12.695, 12.195], [10.622, 8.819, 0.366], [4.41, 10.631, 14.364], [8.055, 13.587, 12.493], [8.418, 0.14, 14.2], [9.556, 5.963, 1.608], [4.268, 9.322, 6.04], [5.431, 1.76, 4.704], [3.212, 9.105, 2.594], [12.542, 11.153, 6.746], [8.736, 3.763, 5.749], [9.408, 12.059, 1.526], [6.566, 4.51, 3.581]], "Te": [[1.586, 6.085, 14.974], [11.082, 4.481, 5.063], [10.188, 6.567, 14.271], [2.697, 1.158, 13.008], [1.888, 10.39, 14.409], [5.428, 5.201, 7.112], [8.545, 0.012, 10.434], [1.645, 12.726, 11.052], [13.415, 5.284, 11.629], [1.024, 7.645, 4.823], [13.375, 10.586, 4.418], [0.356, 4.169, 3.971], [3.973, 5.306, 13.788], [0.576, 8.557, 11.556], [6.869, 2.115, 13.775], [12.317, 0.413, 10.283], [5.392, 9.411, 1.342], [10.733, 1.122, 14.164], [4.692, 14.751, 3.477], [2.884, 9.446, 8.188], [13.961, 7.855, 7.969], [7.841, 14.031, 1.368], [7.902, 2.212, 3.835], [5.704, 10.146, 12.225], [7.014, 5.628, 1.412], [7.984, 6.021, 11.543], [5.412, 2.948, 10.404], [12.934, 9.608, 14.74], [11.861, 12.772, 1.523], [10.725, 3.861, 2.303], [4.454, 13.132, 14.265], [11.5, 0.454, 1.741], [10.244, 10.069, 6.802], [7.633, 13.426, 6.72], [1.362, 13.85, 1.499], [4.307, 11.558, 4.912], [9.93, 11.855, 12.801], [4.078, 6.8, 11.48], [1.404, 4.753, 7.622], [4.779, 13.651, 10.139], [12.009, 13.622, 7.081], [4.953, 1.018, 7.029], [14.193, 12.268, 12.374], [11.618, 4.938, 8.232], [14.352, 8.224, 1.804], [11.226, 8.341, 10.982], [1.803, 13.327, 6.755], [4.821, 1.206, 1.145], [6.112, 11.599, 8.262], [6.626, 9.059, 6.761], [10.386, 8.03, 2.794], [8.134, 11.077, 3.513], [13.912, 0.196, 4.313], [14.837, 2.567, 0.417]]}}, "run_times": ["melt and quench on a learned NEP in LAMMPS, and an anneal on PET-MAD-S 1.6, 6 runs (100 atoms): 991 to 1,262 s each on 4 vCPUs (AMD EPYC).", "r²SCAN+rVV10 relaxation in VASP, 6 runs (100 atoms): 634 to 1,842 s each on 16 vCPUs (AMD EPYC).", "r²SCAN response to a field in VASP, 3 runs (100 atoms): 1,177 to 5,207 s each on 16 vCPUs (AMD EPYC, Intel Xeon).", "r²SCAN+rVV10 force constants in VASP, 2 runs (100 atoms): 538 to 697 s each on 16 vCPUs (AMD EPYC, Intel Xeon).", "r²SCAN+rVV10 elastic constants in VASP, 6 runs (100 atoms): 813 to 2,909 s each on 16 vCPUs (AMD EPYC, Intel Xeon).", "HSE06 levels in VASP, 4 runs (100 atoms): 170 to 227 s each on 16 vCPUs (AMD EPYC).", "r²SCAN optical spectrum in VASP, 4 runs (100 atoms): 537 to 942 s each on 16 vCPUs (AMD EPYC, Intel Xeon).", "r²SCAN response to a field in VASP, with no result: 6,885 s on 16 vCPUs (AMD EPYC)."]}